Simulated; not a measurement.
{"formula": "Al2Si4O11", "space_group": "P-1", "property": "band gap under pressure", "method": {"name": "r²SCAN+rVV10, from cells of slightly less and more volume with the shape and atoms relaxed, at 0 K", "program": "dft", "known_error": "In our tests of r²SCAN on nine mostly stiff crystals without moments, the gap's dE/d ln V was on average 1.0 eV from the measured one and its dE/dP 7 meV per GPa, though a soft crystal's error per GPa can be many times that."}, "notes": ["Its molecules, chains or layers are only weakly bound to one another, so the modulus, and any slope per GPa, is rough.", "The remaining notes are on the crystal's structure and ground state.", "The gap in r²SCAN+rVV10 is typically 20 to 30% too narrow, by our tests."], "structure": {"cell": {"a": 5.181, "b": 5.188, "c": 9.363, "alpha": 85.86, "beta": 79.26, "gamma": 61.36}, "sites": [["Al", "2i", 0.1879, 0.1873, -0.0002], ["Si", "2i", 0.2325, 0.5103, 0.7021], ["Si", "2i", 0.4128, 0.137, 0.2993], ["O", "1a", 0, 0, 0], ["O", "2i", 0.0612, 0.2811, 0.3687], ["O", "2i", 0.1163, 0.4895, 0.8749], ["O", "2i", 0.3998, 0.1813, 0.6319], ["O", "2i", 0.4612, 0.6431, 0.6755], ["O", "2i", 0.449, 0.0757, 0.1259]], "relaxed_in": "r²SCAN+rVV10", "starting_structure": "a measured one from the Crystallography Open Database"}, "values": {"gap_slope_with_pressure_meV_per_GPa": 26.0, "gap_slope_with_log_volume_eV": -1.12, "least_direct_gap_slope_with_log_volume_eV": -1.12, "hydrostatic_bulk_modulus_GPa": 43.1}, "ground_state": {"method": "r²SCAN+rVV10", "program": "dft", "energy_above_hull_meV_per_atom": 55, "band_gap_eV": 4.84, "magnetic_order": "none"}, "notes_on_the_results": {"notes": ["With 2% less and more volume (steps of 0.02 in ln V), and the shape and atoms relaxed, the pressure changes by +0.98 and −0.74 GPa, which is a bulk modulus of 43.1 GPa. Each 1% of volume changes a by 0.17%, b by 0.13% and c by 0.66%, and the angles too.", "The r²SCAN+rVV10 gap changes by +23 meV when squeezed and by −22 meV when stretched, so dE/d ln V is −1.12 eV and dE/dP is 26.0 meV per GPa.", "The gap stays direct, so the least direct gap has nearly the same slope."]}, "run_times": {"this_property": ["r²SCAN+rVV10 relaxation in a fixed cell, 11 runs (17 atoms, 196 k-points): from 12 s (1 step) to 3.0 min (7 steps) on 16 vCPUs, summing to 12 min.", "r²SCAN+rVV10 single point with band energies, 3 runs (17 atoms, 60 k-points, bands at 88 k-points): 10 to 22 s each on 16 vCPUs (Intel Xeon), summing to 52 s.", "Together these used 3.4 vCPU-hours."]}}